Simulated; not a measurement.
{"formula": "CaFe2SnO6", "space_group": "R3", "property": "relaxed structure and formation energy", "method": {"name": "r²SCAN+U (U = 2.5 eV on Fe)", "program": "dft", "known_error": "On oxides and halides with a U in our tests, it missed measured formation enthalpies by 0.03 eV per atom and volumes by 1% on average. Its competing phases and elements may have used any of our builds. Put on one zero, their energies agreed within 0.13 meV per atom in nine of ten, but about one magnetic run in fifty ended in another state."}, "notes": ["A learned potential took the relaxation's first steps, and DFT finished it. No distortion of lower symmetry was looked for, except any that an order of spins or orbitals brings, so the crystal may be unstable against one.", "The values with spin–orbit coupling rest on a further run, with no atom moved and the spins started along c. All the others leave it out.", "The hull is built from a list of measured and predicted phases of these elements, in the same method. Most of those were relaxed by a learned potential and then loosely by DFT, which in a few left the potential's cell as it was.", "The energies of the metals with a U, and of O₂, F₂ and Cl₂, each have a shift that is fitted to measured formation enthalpies.", "A label such as Fe1 counts that element's sites, in the structure's order.", "The formation energy is relative to fcc Ca, Fe's fitted energy, grey Sn and O₂'s fitted energy.", "Our list of phases has no other structure of this formula, so none was compared.", "In our tests on oxides, the gap in r²SCAN with a U missed measured ones by 0.5 eV on average, and was about as often too wide as too narrow.", "r²SCAN+U can choose the wrong magnetic order, or give one to a crystal that really has none."], "values": {"formation_energy_eV_per_atom": -2.102, "energy_above_hull_meV_per_atom": 44, "band_gap_eV": 2.6, "gap_is_direct": false, "least_direct_gap_eV": 2.74, "density_g_per_cm3": 5.29, "volume_Å3_per_atom": 11.51, "magnetic_order": "ferrimagnetic", "kind_of_order_is_decided_in_this_method": true, "net_moment_μB_per_formula_unit": 0.0, "formation_energy_with_spin_orbit_eV_per_atom": -2.099, "band_gap_with_spin_orbit_eV": 2.6, "dimensions_of_bonding": 3, "is_polar": true, "nearest_neighbours_Å": {"Fe–O": 1.94, "Sn–O": 2.06, "Ca–O": 2.26}, "neighbours": {"Ca": "6 O (3 at 2.26 and 3 at 2.44 Å) [CaO₆ octahedron, angles 73 to 112°; 3 more O at 3.23 Å]", "Fe1": "6 O (3 at 1.94 and 3 at 2.17 Å) [FeO₆ octahedron, uneven bonds, angles 82 to 100°]", "Fe2": "6 O (3 at 1.99 and 3 at 2.12 Å) [FeO₆ octahedron, angles 77 to 100°]", "Sn": "6 O (3 at 2.06 and 3 at 2.11 Å) [SnO₆ octahedron, angles 77 to 105°]", "O1": "2 Fe at 1.99 and 2.17 Å, 1 Sn at 2.06 Å and 1 Ca at 2.44 Å", "O2": "2 Fe at 1.94 and 2.12 Å, 1 Sn at 2.11 Å and 1 Ca at 2.26 Å"}, "shortest_distances_of_other_pairs_Å": {"Fe–Sn": 2.95, "Ca–Fe": 3.13, "Ca–Sn": 3.73, "Fe–Fe": 3.84}, "lowest_mixture_of_other_formulas": [{"formula": "Fe2O3", "space_group": "R-3c", "share_of_atoms": 0.5, "formation_energy_eV_per_atom": -1.703, "structure_is_from": "the Materials Project"}, {"formula": "CaSnO3", "space_group": "Pnma", "share_of_atoms": 0.5, "formation_energy_eV_per_atom": -2.589, "structure_is_from": "the Materials Project"}], "energy_above_that_mixture_meV_per_atom": 44}, "structure": {"cell": {"a": 5.319, "c": 14.091}, "sites": [["Ca", "3a", 0, 0, 0], ["Fe", "3a", 0, 0, 0.2222], ["Fe", "3a", 0, 0, 0.7252], ["Sn", "3a", 0, 0, 0.5162], ["O", "9b", 0.0268, 0.3425, 0.7918], ["O", "9b", 0.0843, 0.7288, 0.2868]], "relaxed_in": "r²SCAN+U (U = 2.5 eV on Fe)", "before_relaxation": {"source": "a calculated one from the Alexandria database", "space_group": "P1", "cell": {"a": 5.295, "b": 5.39, "c": 5.62, "alpha": 61.56, "beta": 63.34, "gamma": 61.18}, "sites": [["Ca", "1a", 0, 0, 0], ["Fe", "1a", 0.2261, 0.2113, 0.3398], ["Fe", "1a", 0.7273, 0.7225, 0.8215], ["Sn", "1a", 0.5152, 0.5183, 0.445], ["O", "1a", 0.1045, 0.8246, 0.6089], ["O", "1a", 0.3592, 0.5535, 0.1391], ["O", "1a", 0.4437, 0.1066, 0.6121], ["O", "1a", 0.5631, 0.9247, 0.1234], ["O", "1a", 0.8073, 0.4514, 0.633], ["O", "1a", 0.9307, 0.3678, 0.1385]]}}, "notes_on_the_results": {"notes": ["The crystal's relaxation began in space group P1 with 10 atoms in the primitive cell, and ended within 0.03 Å of the higher symmetry of space group R3.", "Through its 6 O, Ca shares a face with 1 Fe, edges with 3 Fe, and corners with 3 Fe and 6 Sn. Through its 6 O, Fe1 shares a face with 1 Ca, edges with 3 Sn, and corners with 3 Ca and 6 Fe (Fe–O–Fe 135 to 147°). Through its 6 O, Fe2 shares a face with 1 Sn, edges with 3 Ca, and corners with 6 Fe (Fe–O–Fe 135 to 147°) and 3 Sn. Through its 6 O, Sn shares a face with 1 Fe, edges with 3 Fe, and corners with 6 Ca and 3 Fe.", "Its opposed Fe moments are equal, as in an antiferromagnet, and it counts as ferrimagnetic only because no symmetry relates their sites.", "Occupations of the d shells' natural orbitals, out of 1 for each spin, with U = 2.5 eV on Fe: Fe1, majority 1.00 × 3, 0.99 × 2 and minority 0.26 × 2, 0.10 × 2, 0.09; Fe2, majority 1.00 × 3, 0.99 × 2 and minority 0.26 × 2, 0.11, 0.09 × 2.", "The band gap runs from the top of the valence bands at the zone-boundary point k = (0, 0, 1.5) in the spin of the positive moments to the bottom of the conduction bands at Γ in the other. The least direct gap within one spin lies at the zone-boundary point k = (0.5, 0, 0.5). Here k is in the reciprocal axes of the conventional cell."]}, "run_times": {"relaxation_and_ground_state": ["The learned potential PET-OMat, first guess at the structure, which DFT may not use (10 atoms): 9 s on 4 vCPUs (Intel Xeon).", "r²SCAN+U single point, 10 runs (spin-polarised): from 6 s (10 atoms, 98 k-points, light settings) to 28 s (10 atoms, 7×7×7 k-mesh) on 4 vCPUs (AMD EPYC), summing to 2.3 min.", "r²SCAN+U single point, 4 runs (20 atoms, spin-polarised, light settings): from 10 s (54 k-points) to 12 s (64 k-points) on 16 vCPUs (AMD EPYC), summing to 46 s.", "r²SCAN+U relaxation, 2 runs (10 atoms, 100 k-points, spin-polarised, 7 steps): 20 to 21 s each on 16 vCPUs (AMD EPYC).", "r²SCAN+U single point (10 atoms, 98 k-points, light settings): 5 s on 4 vCPUs (AMD EPYC).", "r²SCAN+U single point with band energies, 3 runs (10 atoms, 7×7×7 k-mesh, spin-polarised): from 11 s (bands at 15 k-points) to 17 s (bands at 93 k-points) on 16 vCPUs (AMD EPYC), summing to 40 s.", "r²SCAN+U single point with band energies (10 atoms, 4×4×4 k-mesh, bands at 16 k-points, spin-polarised): 14 s on 4 vCPUs (AMD EPYC).", "r²SCAN+U+SOC single point with band energies (10 atoms, 4×4×4 k-mesh, bands at 16 k-points): 11 s on 16 vCPUs (AMD EPYC).", "Together these used 48 vCPU-minutes."]}}